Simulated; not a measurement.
{"formula": "BaYInO4", "space_group": "P2_1/c", "property": "lattice thermal conductivity", "of": {"temperature_K": 600}, "method": {"name": "the phonons' Boltzmann equation with three-phonon, four-phonon and isotope scattering, and wave-like tunnelling between branches, on forces from r²SCAN", "program": "The DFT code, phono3py 4.13 and FourPhonon 1.3, with our own scripts for the force constants", "known_error": "In our test of r²SCAN near 300 K on 7 crystals with such strongly damped phonons, it was typically a factor of 1.4 from the measured value, and mostly too low."}, "notes": ["The crystal is taken as perfectly ordered, and any mixing of its elements on one kind of site, as in a solid solution, would usually lower the conductivity, and greatly if their masses differ widely.", "The conductivity is a mean over directions, for the perfect lattice as it is at 0 K, whether or not that survives to this temperature.", "The force constants were fitted to the forces in 70 randomly displaced supercells, with Born charges found by perturbation theory with r²SCAN.", "The strongest bonds set the cubic forces' share, which says little of a loosely held atom.", "The carriers' medians are weighted by the heat that each mode carries, and that of the free path needn't be the product of the other two. These medians follow whichever modes still carry the heat, so more scattering can raise them.", "Branches are counted from the lowest at each wavevector.", "The phonons' mesh has 225 wavevectors, and a listed mode's share of the heat is that of all its equivalent wavevectors together. The modes nearest Γ also stand for the longer waves that the mesh misses, so their shares, and those of the lowest frequencies, depend on the mesh.", "Tunnelling between branches is in the conductivity, and is left out of the shares of the heat and of the medians.", "Wavevectors q are in the reciprocal axes of the conventional cell.", "The remaining notes are on the crystal's structure and ground state.", "The gap in r²SCAN is typically 20 to 30% too narrow, by our tests."], "caution": "Some of these results are doubtful; see the notes after them.", "structure": {"cell": {"a": 8.974, "b": 5.966, "c": 8.287, "beta": 104.37}, "sites": [["Ba", "4e", 0.1497, 0.2481, 0.0376], ["Y", "4e", 0.4596, 0.744, 0.5991], ["In", "4e", 0.1747, 0.7389, 0.2951], ["O", "4e", 0.0168, 0.0113, 0.2316], ["O", "4e", 0.1991, 0.6876, 0.0521], ["O", "4e", 0.3438, 0.0274, 0.8952], ["O", "4e", 0.4109, 0.567, 0.8298]], "relaxed_in": "r²SCAN", "starting_structure": "a guess, made by putting other elements into another crystal's structure, and relaxing or resizing it with learned potentials"}, "values": {"conductivity_W_per_m_K": 2.0, "conductivity_by_axis_W_per_m_K": {"a": 2.0, "b": 2.0, "c": 2.0}, "principal_conductivities_W_per_m_K": [1.9, 2.0, 2.1], "isotopically_pure_conductivity_W_per_m_K": 2.0, "conductivity_in_100_nm_grains_W_per_m_K": 1.6, "conductivity_by_axis_within_one_100_nm_grain_W_per_m_K": {"a": 1.7, "b": 1.6, "c": 1.7}, "frequency_below_which_heat_is_carried_in_100_nm_grains_cm-1": {"50%": 49, "90%": 201}, "percent_of_heat_by_the_lowest_three_branches_in_100_nm_grains": 71, "lattice_thermal_diffusivity_mm2_per_s": 0.78, "isochoric_heat_capacity_MJ_per_m3_K": 2.57, "heat_carriers": {"median_free_path_nm": 26, "median_speed_km_per_s": 2.7, "median_lifetime_ps": 8.5, "percent_of_heat_capacity_that_carries_half_the_heat": 0.3}, "frequency_below_which_heat_is_carried_cm-1": {"50%": 42, "90%": 158}, "percent_of_heat_by_frequency_cm-1": {"0 to 50": 61, "50 to 100": 24, "100 to 150": 5, "150 to 200": 3, "200 to 250": 2, "250 to 300": 1, "over 300": 4}, "percent_of_heat_by_branch": {"1": 21, "2": 35, "3": 22, "4": 2, "5": 1, "6": 0, "7 to 84": 19}, "modes_that_carry_the_most_heat": [{"branch": 3, "at": "q = (0, 1/9, 0)", "equivalent_wavevectors": 2, "frequency_cm-1": 37, "speed_km_per_s": 5.6, "lifetime_ps": 20, "percent_of_heat": 5.8}, {"branch": 2, "at": "q = (1/5, 0, 0)", "equivalent_wavevectors": 2, "frequency_cm-1": 26, "speed_km_per_s": 3.2, "lifetime_ps": 34, "percent_of_heat": 4.4}, {"branch": 2, "at": "q = (0, 0, 1/5)", "equivalent_wavevectors": 2, "frequency_cm-1": 27, "speed_km_per_s": 3.3, "lifetime_ps": 28, "percent_of_heat": 4.0}, {"branch": 3, "at": "q = (1/5, 0, 0)", "equivalent_wavevectors": 2, "frequency_cm-1": 42, "speed_km_per_s": 5.3, "lifetime_ps": 11, "percent_of_heat": 4.0}, {"branch": 2, "at": "q = (1/5, 1/9, 0)", "equivalent_wavevectors": 4, "frequency_cm-1": 31, "speed_km_per_s": 3.0, "lifetime_ps": 20, "percent_of_heat": 3.5}, {"branch": 1, "at": "q = (1/5, 1/9, 0)", "equivalent_wavevectors": 4, "frequency_cm-1": 30, "speed_km_per_s": 2.9, "lifetime_ps": 20, "percent_of_heat": 3.3}, {"branch": 2, "at": "q = (0, 1/9, 0)", "equivalent_wavevectors": 2, "frequency_cm-1": 18, "speed_km_per_s": 2.8, "lifetime_ps": 45, "percent_of_heat": 3.3}, {"branch": 2, "at": "q = (0, 1/9, 1/5)", "equivalent_wavevectors": 4, "frequency_cm-1": 33, "speed_km_per_s": 3.0, "lifetime_ps": 17, "percent_of_heat": 3.2}], "heat_capacity_weighted_anharmonic_linewidth_percent_of_frequency": 7.4, "cubic_forces_at_classical_thermal_displacements_percent_of_harmonic": 23, "four_phonon_percent_of_heat_carrying_phonons_scattering": 12, "tunnelling_percent_of_conductivity": 34}, "ground_state": {"method": "r²SCAN", "program": "dft", "energy_above_hull_meV_per_atom": 0, "magnetic_order": "none"}, "notes_on_the_results": {"notes": ["The direction of the lowest principal value lies 36° from the normal to a and b.", "The conductivity would be 10% higher without four-phonon scattering, and unchanged in the relaxation-time approximation.", "Our own correction for the longest sound waves, which phono3py's mesh samples poorly, gives 14% of the conductivity.", "The grains' walls are taken to scatter every phonon. The conductivity in grains includes 0.68 W/(m K) of tunnelling, which was calculated again with the walls' scattering added to the modes' widths. The values by axis within one grain include tunnelling.", "Tunnelling isn't calculated again for the mean values without four-phonon scattering and with one isotope of each element, but is held at 0.68 W/(m K).", "By the fitted force constants, the lowest optical mode at Γ is 66 cm⁻¹, moving the atoms mostly along a, with 78% of its kinetic energy on Ba and 14% on O; and the lowest mode of the waves that double the cell, at q = (1/2, 0, 0), is 42 cm⁻¹, moving the atoms mostly along b, with 49% of its kinetic energy on Ba, 40% on In and 11% on O. A mode can be low because its atoms are heavy, so these shares needn't show which atom is held most loosely.", "At 600 K its phonons are strongly damped. Heat then also shifts their frequencies, which is left out, and can change the value by a third or more.", "A separate calculation of its harmonic spectrum, by frozen waves, found no imaginary mode at its own wavevectors."]}, "run_times": {"this_property": ["Drawing of randomly displaced supercells: 2 s on 4 vCPUs (AMD EPYC).", "r²SCAN single point, 72 runs: from 7 s (112 atoms, 2 k-points) to 60 s (140 atoms, 4 k-points) on 16 vCPUs, summing to 31 min.", "r²SCAN single point, 2 runs (84 atoms, 2 k-points): 37 s each on 4 vCPUs (Intel Xeon).", "r²SCAN DFPT permittivity and Born charges with their ground state (28 atoms, 24 k-points, further k-points of its own for the field's response): 46 s on 16 vCPUs (Intel Xeon).", "phono3py and FourPhonon, phonon Boltzmann transport with three-phonon scattering and randomly sampled four-phonon processes, after a fit of force constants to given forces (28 atoms, 225 three-phonon q-points): 7.7 min on 16 vCPUs (AMD EPYC).", "Together these used 11 vCPU-hours."]}}